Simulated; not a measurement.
{"formula": "Y2Ga3Si", "space_group": "Pmm2", "property": "phonon-limited electrical resistivity", "method": {"name": "Harmonic phonons and their coupling to the electrons by linear response in r²SCAN, without spin–orbit coupling, and then the Boltzmann equation, whose result our own script scales to the converged plasma energy", "program": "dft", "known_error": "In our tests it gave 0.35 to 1.6 times the measured resistivities of 37 compounds, and typically 0.85 times."}, "notes": ["The mesh of phonons stands for a supercell 12 Å wide. The electrons' smearing of 0.4 eV, with which the phonons were calculated, can hide a weak charge-density wave. For the sums over the Fermi surface, the phonons and their coupling were interpolated onto a much denser mesh.", "The resistivity that is given without an axis is the inverse of the conductivity's mean over directions, the mean free path is a mean too, and the plasma energy a root mean square.", "In our tests on 20 superconductors, λ in r²SCAN was typically 1.5 times the value inferred from experiment."], "caution": "Some of these results are doubtful; see the notes after them.", "values": {"resistivity_300K_microohm_cm": 34, "resistivity_by_axis_300K_microohm_cm": {"a": 54, "b": 27, "c": 32}, "resistivity_rise_300K_percent_per_K": 0.35, "resistivity_77K_microohm_cm": 6.6, "resistivity_of_8nm_wire_along_best_of_three_axes_300K_microohm_cm": 42, "current_weighted_mean_free_path_300K_nm": 6.1, "drude_lifetime_300K_fs": 8.5, "electronic_thermal_conductivity_by_wiedemann_franz_300K_W_per_m_K": 21, "plasma_energy_eV": 4.1, "plasma_energy_by_axis_eV": {"a": 3.7, "b": 4.5, "c": 4.1}, "root_mean_square_fermi_speed_1e6_m_per_s": 0.65, "states_of_both_spins_at_fermi_level_per_eV_per_atom": 0.3, "electron_phonon_coupling_lambda": 0.52, "transport_electron_phonon_coupling": 0.52, "phonon_energy_below_which_half_of_the_transport_coupling_lies_meV": 10, "phonon_energy_below_which_half_of_the_resistivity_at_77K_lies_meV": 8.4}, "structure": {"cell": {"a": 4.102, "b": 4.13, "c": 7.145}, "sites": [["Y", "1a", 0, 0, 0], ["Y", "1b", 0, 0.5, 0.4901], ["Ga", "1c", 0.5, 0, 0.3286], ["Ga", "1c", 0.5, 0, 0.664], ["Ga", "1d", 0.5, 0.5, 0.829], ["Si", "1d", 0.5, 0.5, 0.1605]], "relaxed_in": "r²SCAN", "starting_structure": "a calculated one from the Alexandria database"}, "ground_state": {"method": "r²SCAN", "program": "dft", "energy_above_hull_meV_per_atom": 0, "magnetic_order": "none"}, "notes_on_the_results": {"notes": ["In μΩ cm, the resistivity is 1207 times the transport coupling, λ_tr, over the square of the plasma energy in eV, times 0.97 for how fully 300 K excites the phonons, and times 0.95 for the rest: the current favours the states that scatter least, and the bands change within kT of the Fermi level. The rise with temperature and the value at 77 K are by Ziman's formula, which at 77 K lay 10 to 80% above the full Boltzmann equation in our tests.", "The wire is a square one along b, the best of three directions at right angles, whose walls scatter every electron diffusely. Wires in other directions may differ: in our two tests on cubic metals, they gave up to 7% more in NiAl, and about twice as much in ReO₃.", "The mean free path isn't scaled to the converged plasma energy, and its convergence with the mesh for the Fermi surface wasn't checked. With an eighth of the points on the mesh for the Fermi surface, the resistivity comes out within 1%, and the wire's differs by under 1%. The full mesh's density of states is within 3% of the converged one. The phonons' own mesh wasn't refined. At q = (0, 0.5, 0), q = (0, 0.5, 0.5), q = (0.5, 0, 0), q = (0.5, 0, 0.5), q = (0.5, 0.5, 0) and q = (0.5, 0.5, 0.5) in the reciprocal axes of the cell that is given, where a distortion would double the primitive cell, the phonons are merely interpolated, so an instability there could be missed."]}, "run_times": {"this_property": ["r²SCAN single point, 2 runs (6 atoms): 10 s (72 k-points) and 24 s (720 k-points) on 4 vCPUs (Intel Xeon).", "r²SCAN relaxation (6 atoms, 300 k-points, 4 steps): 30 s on 4 vCPUs (Intel Xeon).", "r²SCAN DFPT electron–phonon coupling with its ground state, Boltzmann resistivity and Eliashberg equations (6 atoms, 486 k-points, 18-point q-mesh, 9,216-point fine k- and q-mesh): 11 min on 60 vCPUs (Intel Xeon).", "Together these used 11 vCPU-hours."]}}